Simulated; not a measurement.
{"formula": "Ru2CrAl", "space_group": "P4/mmm", "property": "optical response and colour of a metal", "method": {"name": "r²SCAN", "program": "dft", "known_error": "In our tests on 21 metals, its reflectance near 633 nm missed the measured one by 4 percentage points in the median, but by 19 to 28 in copper, TiN and AuAl₂, and in an earlier test by 38 in VN."}, "notes": ["The spectrum is that of independent particles, without local fields or spin–orbit coupling. The free electrons' damping isn't calculated, but taken as 0.1 eV. The transitions between bands are smeared by 0.1 eV, and their lifetimes, which would smooth peaks and dips, are left out.", "A reflectance is a flat surface's at normal incidence, and the colour is that of its mirror reflection in daylight. They and ε are means over polarisations. The film is free-standing and has that mean ε, and the sunlight is AM1.5G. The sphere is far smaller than the wavelength, and a value for a range is a mean over photon energy.", "These are the figures of the magnetic order that is given, and can change much with that order. The plasma energy and colour can be far off if the moments are false.", "The lowest plasmon is taken as the first energy at which ε₁ rises through zero with an ε₂ under 2, or under 5 if that zero is sharp. The strongest peak of energy loss can lie far higher.", "The remaining notes are on the crystal's structure and ground state.", "r²SCAN puts the magnetic metals Cr, Fe and Co too low in energy beside many of their compounds, so one that has been made can seem unstable, most of all where that element is among its competing phases.", "r²SCAN can give a metal moments that are too large, or that the real one lacks, and can choose the wrong order."], "structure": {"cell": {"a": 4.217, "c": 2.973}, "sites": [["Ru", "2e", 0, 0.5, 0.5], ["Cr", "1a", 0, 0, 0], ["Al", "1c", 0.5, 0.5, 0]], "relaxed_in": "r²SCAN", "starting_structure": "a calculated one from the Open Quantum Materials Database"}, "values": {"unscreened_plasma_energy_of_free_electrons_eV": 3.48, "least_unscreened_plasma_energy_over_polarisations_eV": 3.19, "polarisation_of_plasmon_and_onset": "along c", "lowest_plasmon_eV": 6.77, "interband_onset_eV": null, "reflectance_percent": {"450 nm": 56, "550 nm": 56, "633 nm": 62, "650 nm": 63}, "permittivity_at_633_nm": {"ε1": -0.62, "ε2": 32}, "interband_ε2": {"0.5 eV": 53, "0.75 eV": 34, "1 eV": 36, "1.25 eV": 37, "1.5 eV": 35, "2 eV": 30, "3 eV": 21, "5 eV": 9.5}, "plasmonic_quality_−ε1/ε2_at_633_nm": 0.02, "colour_CIELAB": {"L*": 80, "a*": 4, "b*": 1, "C*": 4}, "sunlight_absorbed_by_an_opaque_piece_percent": 40, "daylight_through_a_10_nm_film_percent": 17, "width_of_hyperbolic_range_eV": 0.0, "absorption_of_a_small_sphere_in_water_um2_per_um3": {"400 to 700 nm": 10, "700 to 1350 nm": 3.4}, "mean_interband_ε2_from_800_to_2500_nm": 37}, "ground_state": {"method": "r²SCAN", "program": "dft", "energy_above_hull_meV_per_atom": 44, "magnetic_order": "antiferromagnetic"}, "notes_on_the_results": {"notes": ["The free electrons' plasma energy is 3.48 eV (3.2 across c and 4.0 along c). The plasmon is given for light polarised along c, where the crystal conducts best. That polarisation's ε₁ first rises through zero at 0.92 eV, but with an ε₂ of 40 that is too damped to count as a plasmon. The lowest zero that is sharp, or has little loss, is the plasmon at 6.77 eV. By axis, the lowest plasmons are: none under 8 eV (a zero at 0.67 eV is too damped) across c and 6.77 eV (a zero at 0.92 eV is too damped) along c.", "For light polarised along c, the ε₂ of the transitions between bands is already over 1 at 0.3 eV, the lowest energy that is looked at, so no onset is given. A clear window, in which it stays under 1 just above the plasmon, is looked for only where the plasmon lies under 5 eV.", "At 633 nm, by axis, ε is 3.4 + 37i across c and −8.6 + 23i along c. Depending on the polarisation, it reflects 62% across c and 64% along c, a contrast of 2 points.", "The absorption of a small sphere of it in water has no strong, clear peak between 0.5 and 5 eV, but rises to 54 μm² per μm³ by 5 eV. The sphere's plasmon needs ε₁ near −3.5 and a small ε₂.", "From 1.31 eV to 2.11 eV, ε₁ is negative for one polarisation and positive for another, and that is the widest of several such stretches. But to count as hyperbolic it has to be larger in size than ε₂ in both, and no such range is 0.05 eV wide. Within that stretch it comes nearest at 1.82 eV, where ε is 12 + 40i across c and −8.7 + 32i along c.", "The remaining notes are on the crystal's structure and ground state.", "The crystal lies 44 meV per atom above another structure of this formula, one from OQMD in space group P4/mmm too but with its atoms arranged differently."]}, "run_times": {"this_property": ["r²SCAN single point with independent-particle optics (8 atoms, 2,048 k-points, 114 bands, k·p interpolation between the k-points, spin-polarised): 1.8 min on 16 vCPUs (Intel Xeon)."]}}